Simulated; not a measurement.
{"formula": "CsNa2Si17", "space_group": "Fd-3m", "property": "electric field gradients and quadrupole couplings", "method": {"name": "r²SCAN", "program": "dft", "known_error": "In our tests on 74 crystals, 83 quadrupole couplings of various elements lay typically 10% from the measured ones, and within 25% four times in five, though small ones can be far off."}, "notes": ["The gradients are for atoms at rest. Vzz is the tensor's principal value of largest size. A coupling is the size of eQVzz/h, for the isotope's tabulated quadrupole moment Q (Stone, IAEA, INDC(NDS)-0833, 2021). A site's number counts its element's sites in the structure's order."], "caution": "Some of these results are doubtful; see the notes after them.", "structure": {"origin_choice": 2, "cell": {"a": 14.773}, "sites": [["Cs", "8a", 0.125, 0.125, 0.125], ["Na", "16d", 0.5, 0.5, 0.5], ["Si", "8b", 0.375, 0.375, 0.375], ["Si", "32e", 0.2828, 0.2828, 0.2828], ["Si", "96g", 0.0677, 0.0677, 0.87]], "relaxed_in": "r²SCAN", "starting_structure": "a measured one from the Crystallography Open Database"}, "values": {"sites": {"Cs": {"Vzz_1e21_V_per_m2": 0.0}, "Na": {"Vzz_1e21_V_per_m2": -0.22, "asymmetry": 0.0, "Vzz_axis": "along ⟨111⟩ (towards a neighbouring Si)", "isotope": "23Na", "quadrupole_coupling_size_MHz": 0.55, "highest_NQR_line_MHz": 0.275}, "Si1": {"Vzz_1e21_V_per_m2": 0.0}, "Si2": {"Vzz_1e21_V_per_m2": -0.23, "asymmetry": 0.0}, "Si3": {"Vzz_1e21_V_per_m2": 0.4, "asymmetry": 0.14}}}, "ground_state": {"method": "r²SCAN", "program": "dft", "energy_above_hull_meV_per_atom": 0, "magnetic_order": "none"}, "notes_on_the_results": {"notes": ["Among the atoms of Na, Vzz lies along 4 different directions.", "At Si2 and Si3, a coarser mesh of k-points may change the gradient by up to a quarter, or by 0.04 × 10²¹ V/m² where it is small.", "The remaining notes are on the crystal's structure and ground state.", "The ground state's Fermi level lies about 0.9 eV above a gap of about 1.0 eV, with 6 electrons between them for every 40 atoms."]}, "run_times": {"this_property": ["r²SCAN single point with electric field gradients, 2 runs (40 atoms): 9 s (4×4×4 k-mesh) and 10 s (5×5×5 k-mesh) on 16 vCPUs (AMD EPYC)."]}}